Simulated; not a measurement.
{"formula": "K2Na4Be2O5", "space_group": "P4_2/mnm", "property": "relaxed structure and formation energy", "method": {"name": "r²SCAN", "program": "dft", "known_error": "On oxides and halides in our tests, it missed measured formation enthalpies by 0.07 eV per atom and volumes by 1% on average. Its competing phases and elements may have used any of our builds. Put on one zero, their energies agreed within 0.13 meV per atom in nine of ten, but about one magnetic run in fifty ended in another state."}, "notes": ["A learned potential took the relaxation's first steps, and DFT finished it. No distortion of lower symmetry was looked for, except any that an order of spins or orbitals brings, so the crystal may be unstable against one.", "The hull is built from a list of measured and predicted phases of these elements, in the same method. Most of those were relaxed by a learned potential and then loosely by DFT, which in a few left the potential's cell as it was.", "A label such as Na1 counts that element's sites, in the structure's order.", "The formation energy is relative to bcc K, bcc Na, hcp Be and O₂ molecules.", "Our list of phases has no other structure of this formula, so none was compared.", "The gap in r²SCAN is typically 20 to 30% too narrow, by our tests."], "structure": {"cell": {"a": 5.923, "c": 9.948}, "sites": [["K", "4f", 0.32, 0.32, 0], ["Na", "4d", 0, 0.5, 0.25], ["Na", "4e", 0, 0, 0.2256], ["Be", "4g", 0.1873, 0.8127, 0], ["O", "2a", 0, 0, 0], ["O", "8j", 0.2257, 0.2257, 0.3619]], "relaxed_in": "r²SCAN", "before_relaxation": {"source": "a calculated one from the Materials Project", "space_group": "P4_2/mnm", "cell": {"a": 5.998, "c": 10.12}, "sites": [["K", "4f", 0.3197, 0.3197, 0], ["Na", "4d", 0, 0.5, 0.25], ["Na", "4e", 0, 0, 0.2256], ["Be", "4g", 0.187, 0.813, 0], ["O", "2a", 0, 0, 0], ["O", "8j", 0.2263, 0.2263, 0.3632]]}}, "values": {"formation_energy_eV_per_atom": -1.928, "energy_above_hull_meV_per_atom": 0, "cohesive_energy_eV_per_atom": 4.07, "band_gap_eV": 3.17, "gap_is_direct": false, "least_direct_gap_eV": 3.21, "density_g_per_cm3": 2.55, "volume_Å3_per_atom": 13.42, "magnetic_order": "none", "dimensions_of_bonding": 3, "is_polar": false, "nearest_neighbours_Å": {"Be–O": 1.55, "Na–O": 2.24, "K–O": 2.68}, "neighbours": {"K": "5 O (1 at 2.68 and 4 at 2.78 Å)", "Na1": "4 O at 2.38 Å [NaO₄ tetrahedron, angles 103 to 124°]", "Na2": "5 O (1 at 2.24, 2 at 2.33 and 2 at 2.46 Å)", "Be": "3 O (2 at 1.55 and 1 at 1.57 Å) [BeO₃ trigonal plane]", "O1": "2 Be at 1.57 Å (180° apart), 2 Na at 2.24 Å and 2 K at 2.68 Å", "O2": "1 Be at 1.55 Å, 4 Na (1 at 2.33, 2 at 2.38 and 1 at 2.46 Å) and 2 K at 2.78 Å"}, "shortest_distances_of_other_pairs_Å": {"Na–Be": 2.74, "Na–Na": 2.97, "K–K": 3.01, "K–Be": 3.02, "K–Na": 3.12, "Be–Be": 3.14}, "lowest_mixture_of_other_formulas": [{"formula": "Na6Be2O5", "space_group": "P4_2/mnm", "share_of_atoms": 0.667, "formation_energy_eV_per_atom": -1.922, "structure_is_by_analogy": true}, {"formula": "K4BeO3", "space_group": "P-1", "share_of_atoms": 0.256, "formation_energy_eV_per_atom": -1.717, "structure_is_by_analogy": true}, {"formula": "K4Be3O5", "space_group": "C2/c", "share_of_atoms": 0.077, "formation_energy_eV_per_atom": -2.203, "structure_is_from": "the Materials Project"}], "energy_above_that_mixture_meV_per_atom": -37}, "notes_on_the_results": {"notes": ["Through its 4 O, Na1 shares edges with 4 Na, and corners with 4 Na (Na–O–Na 123°) and 4 Be. Through its 5 O, Na2 shares edges with 4 Na and 2 Be, and corners with 5 Na (Na–O–Na 124 to 180°) and 2 Be. Through its 3 O, Be shares edges with 2 Na, and corners with 6 Na and 1 Be (Be–O–Be 180°). That count leaves out K.", "The relaxed crystal is itself among the listed phases, one from the Materials Project, and the Materials Project or the COD lists a sample in its space group.", "No moments survive from a start with parallel spins.", "The band gap is indirect, from a point near k = (0.35, 0.06, 0) to Γ. The least direct gap lies at Γ. Here k is in the reciprocal axes of the conventional cell."]}, "run_times": {"relaxation_and_ground_state": ["r²SCAN single point, 2 runs (26 atoms): 17 s (36 k-points, spin-polarised) and 20 s (128 k-points) on 4 vCPUs (AMD EPYC).", "r²SCAN relaxation (26 atoms, 36 k-points, 6 steps): 8 s on 16 vCPUs (AMD EPYC).", "r²SCAN single point with band energies (26 atoms, 36 k-points, bands at 43 k-points): 10 s on 16 vCPUs (AMD EPYC).", "r²SCAN single point with band energies (26 atoms, 36 k-points, bands at 17 k-points): 15 s on 4 vCPUs (AMD EPYC).", "Together these used 8.3 vCPU-minutes."]}}